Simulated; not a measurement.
{"material": "amorphous Al₀.₆P₀.₄O₁.₁₆N₀.₅ on GaN", "family": "amorphous insulators on GaN and silicon carbide", "design": {"channel": "GaN", "host": "Al", "guest": "P", "share": 0.4, "nitrogen": 0.3}, "what": "one periodic stack of amorphous Al₀.₆P₀.₄O₁.₁₆N₀.₅ and GaN(0001), with two interfaces", "formula": "Al29Ga120H18N146O61P19", "method": "Quenched from the melt with the learned potential PET-MAD, and partly relaxed in r²SCAN with the channel's inner planes held. The barriers use this stack's line-up, HSE06 edges for the channel, and dielectric-dependent PBE0 edges for the vibrating glass. The channel is two mirrored halves, whose backs are capped with hydrogen and face each other across a gap.", "check_against_measurements": {"summary": "Barriers for holes were compared with 18 photoemission values from three groups, mostly of simple oxides on GaN. A change of insulator within one group's values was 0.63 eV off, against 1.03 eV for predicting no change, but among the metal oxides alone it was hardly better than predicting no change. Barriers for electrons failed the same check (1.6 eV off, no better than no change), and oxynitrides, the interface's own dipole and the other properties are unchecked.", "properties": {"barrier for holes": {"bar": "missed, with an error in a change of 0.63 eV, where 0.5 was allowed and predicting no change gives 1.03", "least_change_taken_as_resolved": "0.65 eV"}}, "failed": {"barrier for electrons": "an error in a change of 1.63 eV, against a bar of 0.50 and 1.60 for predicting no change"}}, "known_limit": "Against 12 measured cases on GaN and SiC, ten of this method's conduction edges were within about 0.8 eV, as often high as low. MgO's was about 3 eV too low, and that of an oxide of Al and Ti 1.5 eV too high. So a change in the barrier for electrons between insulators was no better than predicting none.", "caveats": ["By our own rule, a cell is partly crystallised if its cations' strongest Bragg peak is over half a perfect crystal's. Glassy ones have 0.15 to 0.4 of it, and some lie between.", "The hybrid's gaps of these glasses can miss those of real films by about 2 eV either way. Silica's is 9.9 eV against a measured 8.9 (Afanas'ev and Stesmans, 2000), and MgO's barriers on GaN are 2.3 eV for holes and 0.1 for electrons, against a measured 1.2 and 2.8 (Supardan and colleagues, 2019)."], "against_photoemission": "This very pair wasn't compared. In the check's Al₂O₃ on GaN, the insulator's conduction edge over the channel's valence edge is 0.13 eV above the median of 3 series of measurements (whose values span 0.8 eV), and the barrier for holes is within 0.1 eV of the median of 2 series of measurements (whose values span 0.8 eV). In the check's Al₀.₆₄Ti₀.₃₆O₁.₆₈ on GaN, the insulator's conduction edge over the channel's valence edge is 1.55 eV above one group's measured value, and the barrier for holes is 0.66 eV above one group's measured value. Nitrogen moves the valence edge, and this design may miss by another amount.", "quench_ps": 13.8, "partly_crystallised": false, "strongest_bragg_peak_of_the_cations": 0.22, "barriers_ev": {"electrons": 3.686, "holes": -0.092}, "r2scan_gap_at_one_k_point_ev": 0.499, "largest_force_left_ev_angstrom": 0.102, "structure_from_learned_potential": {"lattice_angstrom": [[9.567, 5.524, 0.0], [-9.567, 5.524, 0.0], [0.0, 0.0, 47.67]], "sites_fractional": [["Ga", 0.0054, 0.4993, 0.5856], ["Ga", 0.1697, 0.8375, 0.5879], ["Ga", 0.9944, 0.9927, 0.5903], ["Ga", 0.1716, 0.3307, 0.587], ["Ga", 0.3366, 0.6682, 0.5844], ["Ga", 0.3394, 0.1636, 0.5887], ["Ga", 0.5025, 0.5012, 0.5855], ["Ga", 0.6671, 0.8312, 0.5887], ["Ga", 0.51, 0.0033, 0.5895], ["Ga", 0.6734, 0.3379, 0.5892], ["Ga", 0.8425, 0.6679, 0.5859], ["Ga", 0.8402, 0.1699, 0.5926], ["N", 0.1696, 0.6705, 0.5748], ["N", 0.3398, 0.0002, 0.5752], ["N", 0.1681, 0.1595, 0.5763], ["N", 0.3355, 0.4981, 0.5733], ["N", 0.5048, 0.8348, 0.5742], ["N", 0.5047, 0.3347, 0.5757], ["N", 0.6722, 0.6665, 0.5755], ["N", 0.8307, 0.0002, 0.576], ["N", 0.6781, 0.1752, 0.576], ["N", 0.8378, 0.4982, 0.5739], ["N", 0.0041, 0.8353, 0.5741], ["N", 0.005, 0.3309, 0.575], ["Ga", 0.1667, 0.6678, 0.5334], ["Ga", 0.3347, 0.0001, 0.5342], ["Ga", 0.1664, 0.1645, 0.5346], ["Ga", 0.3329, 0.499, 0.5328], ["Ga", 0.5018, 0.8351, 0.5336], ["Ga", 0.5008, 0.3327, 0.5339], ["Ga", 0.6678, 0.6677, 0.5336], ["Ga", 0.833, 0.0009, 0.5349], ["Ga", 0.6692, 0.1681, 0.535], ["Ga", 0.8331, 0.4987, 0.5333], ["Ga", 0.0011, 0.8347, 0.5336], ["Ga", 0.9993, 0.3312, 0.534], ["N", 0.0, 0.5, 0.5207], ["N", 0.1667, 0.8333, 0.5207], ["N", 0.0, 0.0, 0.5207], ["N", 0.1667, 0.3333, 0.5207], ["N", 0.3333, 0.6667, 0.5207], ["N", 0.3333, 0.1667, 0.5207], ["N", 0.5, 0.5, 0.5207], ["N", 0.6667, 0.8333, 0.5207], ["N", 0.5, 0.0, 0.5207], ["N", 0.6667, 0.3333, 0.5207], ["N", 0.8333, 0.6667, 0.5207], ["N", 0.8333, 0.1667, 0.5207], ["Ga", 0.0, 0.5, 0.4796], ["Ga", 0.1667, 0.8333, 0.4796], ["Ga", 0.0, 0.0, 0.4796], ["Ga", 0.1667, 0.3333, 0.4796], ["Ga", 0.3333, 0.6667, 0.4796], ["Ga", 0.3333, 0.1667, 0.4796], ["Ga", 0.5, 0.5, 0.4796], ["Ga", 0.6667, 0.8333, 0.4796], ["Ga", 0.5, 0.0, 0.4796], ["Ga", 0.6667, 0.3333, 0.4796], ["Ga", 0.8333, 0.6667, 0.4796], ["Ga", 0.8333, 0.1667, 0.4796], ["N", 0.1667, 0.6667, 0.4662], ["N", 0.3333, 1.0, 0.4662], ["N", 0.1667, 0.1667, 0.4662], ["N", 0.3333, 0.5, 0.4662], ["N", 0.5, 0.8333, 0.4662], ["N", 0.5, 0.3333, 0.4662], ["N", 0.6667, 0.6667, 0.4662], ["N", 0.8333, 1.0, 0.4662], ["N", 0.6667, 0.1667, 0.4662], ["N", 0.8333, 0.5, 0.4662], ["N", 0.0, 0.8333, 0.4662], ["N", 1.0, 0.3333, 0.4662], ["Ga", 0.1667, 0.6667, 0.4251], ["Ga", 0.3333, 1.0, 0.4251], ["Ga", 0.1667, 0.1667, 0.4251], ["Ga", 0.3333, 0.5, 0.4251], ["Ga", 0.5, 0.8333, 0.4251], ["Ga", 0.5, 0.3333, 0.4251], ["Ga", 0.6667, 0.6667, 0.4251], ["Ga", 0.8333, 1.0, 0.4251], ["Ga", 0.6667, 0.1667, 0.4251], ["Ga", 0.8333, 0.5, 0.4251], ["Ga", 0.0, 0.8333, 0.4251], ["Ga", 1.0, 0.3333, 0.4251], ["N", 0.0, 0.5, 0.4117], ["N", 0.1667, 0.8333, 0.4117], ["N", 0.0, 0.0, 0.4117], ["N", 0.1667, 0.3333, 0.4117], ["N", 0.3333, 0.6667, 0.4117], ["N", 0.3333, 0.1667, 0.4117], ["N", 0.5, 0.5, 0.4117], ["N", 0.6667, 0.8333, 0.4117], ["N", 0.5, 0.0, 0.4117], ["N", 0.6667, 0.3333, 0.4117], ["N", 0.8333, 0.6667, 0.4117], ["N", 0.8333, 0.1667, 0.4117], ["Ga", 0.0, 0.5, 0.3706], ["Ga", 0.1667, 0.8333, 0.3706], ["Ga", 0.0, 0.0, 0.3706], ["Ga", 0.1667, 0.3333, 0.3706], ["Ga", 0.3333, 0.6667, 0.3706], ["Ga", 0.3333, 0.1667, 0.3706], ["Ga", 0.5, 0.5, 0.3706], ["Ga", 0.6667, 0.8333, 0.3706], ["Ga", 0.5, 0.0, 0.3706], ["Ga", 0.6667, 0.3333, 0.3706], ["Ga", 0.8333, 0.6667, 0.3706], ["Ga", 0.8333, 0.1667, 0.3706], ["N", 0.1667, 0.6667, 0.3572], ["N", 0.3333, 1.0, 0.3572], ["N", 0.1667, 0.1667, 0.3572], ["N", 0.3333, 0.5, 0.3572], ["N", 0.5, 0.8333, 0.3572], ["N", 0.5, 0.3333, 0.3572], ["N", 0.6667, 0.6667, 0.3572], ["N", 0.8333, 1.0, 0.3572], ["N", 0.6667, 0.1667, 0.3572], ["N", 0.8333, 0.5, 0.3572], ["N", 0.0, 0.8333, 0.3572], ["N", 1.0, 0.3333, 0.3572], ["H", 0.3333, 1.0, 0.3358], ["H", 0.1667, 0.1667, 0.3358], ["H", 0.3333, 0.5, 0.3358], ["H", 0.5, 0.8333, 0.3358], ["H", 0.6667, 0.6667, 0.3358], ["H", 0.6667, 0.1667, 0.3358], ["H", 0.8333, 0.5, 0.3358], ["H", 0.0, 0.8333, 0.3358], ["H", 1.0, 0.3333, 0.3358], ["Ga", 0.0033, 0.4982, 0.9986], ["Ga", 0.1932, 0.8456, 0.9977], ["Ga", 0.9989, 0.9994, 0.0016], ["Ga", 0.1631, 0.3328, 0.001], ["Ga", 0.33, 0.6629, 0.0043], ["Ga", 0.3337, 0.1752, 1.0], ["Ga", 0.4994, 0.5046, 0.9976], ["Ga", 0.6605, 0.8331, 0.0028], ["Ga", 0.4843, 0.9973, 0.0016], ["Ga", 0.6684, 0.3334, 0.0008], ["Ga", 0.8395, 0.6732, 0.9996], ["Ga", 0.8324, 0.1682, 0.9989], ["N", 0.1642, 0.6683, 0.013], ["N", 0.3317, 0.0144, 0.0163], ["N", 0.1651, 0.1668, 0.0137], ["N", 0.3331, 0.4962, 0.0148], ["N", 0.4951, 0.8351, 0.0156], ["N", 0.5033, 0.3409, 0.012], ["N", 0.6678, 0.6676, 0.0127], ["N", 0.8295, 0.0008, 0.0135], ["N", 0.6617, 0.1618, 0.0129], ["N", 0.8371, 0.5034, 0.0118], ["N", 0.012, 0.8357, 0.012], ["N", 0.9965, 0.3324, 0.0145], ["Ga", 0.1651, 0.6671, 0.0544], ["Ga", 0.3325, 0.0014, 0.0558], ["Ga", 0.1671, 0.1667, 0.0546], ["Ga", 0.3336, 0.4986, 0.0551], ["Ga", 0.4996, 0.8342, 0.0557], ["Ga", 0.5001, 0.3345, 0.0539], ["Ga", 0.6663, 0.6657, 0.0542], ["Ga", 0.833, 0.001, 0.0547], ["Ga", 0.6663, 0.1655, 0.0542], ["Ga", 0.8347, 0.5009, 0.0538], ["Ga", 0.0028, 0.8337, 0.0536], ["Ga", 0.9996, 0.3333, 0.0547], ["N", 0.0, 0.5, 0.0679], ["N", 0.1667, 0.8333, 0.0679], ["N", 0.0, 0.0, 0.0679], ["N", 0.1667, 0.3333, 0.0679], ["N", 0.3333, 0.6667, 0.0679], ["N", 0.3333, 0.1667, 0.0679], ["N", 0.5, 0.5, 0.0679], ["N", 0.6667, 0.8333, 0.0679], ["N", 0.5, 0.0, 0.0679], ["N", 0.6667, 0.3333, 0.0679], ["N", 0.8333, 0.6667, 0.0679], ["N", 0.8333, 0.1667, 0.0679], ["Ga", 0.0, 0.5, 0.109], ["Ga", 0.1667, 0.8333, 0.109], ["Ga", 0.0, 0.0, 0.109], ["Ga", 0.1667, 0.3333, 0.109], ["Ga", 0.3333, 0.6667, 0.109], ["Ga", 0.3333, 0.1667, 0.109], ["Ga", 0.5, 0.5, 0.109], ["Ga", 0.6667, 0.8333, 0.109], ["Ga", 0.5, 0.0, 0.109], ["Ga", 0.6667, 0.3333, 0.109], ["Ga", 0.8333, 0.6667, 0.109], ["Ga", 0.8333, 0.1667, 0.109], ["N", 0.1667, 0.6667, 0.1224], ["N", 0.3333, 1.0, 0.1224], ["N", 0.1667, 0.1667, 0.1224], ["N", 0.3333, 0.5, 0.1224], ["N", 0.5, 0.8333, 0.1224], ["N", 0.5, 0.3333, 0.1224], ["N", 0.6667, 0.6667, 0.1224], ["N", 0.8333, 1.0, 0.1224], ["N", 0.6667, 0.1667, 0.1224], ["N", 0.8333, 0.5, 0.1224], ["N", 0.0, 0.8333, 0.1224], ["N", 1.0, 0.3333, 0.1224], ["Ga", 0.1667, 0.6667, 0.1634], ["Ga", 0.3333, 1.0, 0.1634], ["Ga", 0.1667, 0.1667, 0.1634], ["Ga", 0.3333, 0.5, 0.1634], ["Ga", 0.5, 0.8333, 0.1634], ["Ga", 0.5, 0.3333, 0.1634], ["Ga", 0.6667, 0.6667, 0.1634], ["Ga", 0.8333, 1.0, 0.1634], ["Ga", 0.6667, 0.1667, 0.1634], ["Ga", 0.8333, 0.5, 0.1634], ["Ga", 0.0, 0.8333, 0.1634], ["Ga", 1.0, 0.3333, 0.1634], ["N", 0.0, 0.5, 0.1769], ["N", 0.1667, 0.8333, 0.1769], ["N", 0.0, 0.0, 0.1769], ["N", 0.1667, 0.3333, 0.1769], ["N", 0.3333, 0.6667, 0.1769], ["N", 0.3333, 0.1667, 0.1769], ["N", 0.5, 0.5, 0.1769], ["N", 0.6667, 0.8333, 0.1769], ["N", 0.5, 0.0, 0.1769], ["N", 0.6667, 0.3333, 0.1769], ["N", 0.8333, 0.6667, 0.1769], ["N", 0.8333, 0.1667, 0.1769], ["Ga", 0.0, 0.5, 0.2179], ["Ga", 0.1667, 0.8333, 0.2179], ["Ga", 0.0, 0.0, 0.2179], ["Ga", 0.1667, 0.3333, 0.2179], ["Ga", 0.3333, 0.6667, 0.2179], ["Ga", 0.3333, 0.1667, 0.2179], ["Ga", 0.5, 0.5, 0.2179], ["Ga", 0.6667, 0.8333, 0.2179], ["Ga", 0.5, 0.0, 0.2179], ["Ga", 0.6667, 0.3333, 0.2179], ["Ga", 0.8333, 0.6667, 0.2179], ["Ga", 0.8333, 0.1667, 0.2179], ["N", 0.1667, 0.6667, 0.2314], ["N", 0.3333, 1.0, 0.2314], ["N", 0.1667, 0.1667, 0.2314], ["N", 0.3333, 0.5, 0.2314], ["N", 0.5, 0.8333, 0.2314], ["N", 0.5, 0.3333, 0.2314], ["N", 0.6667, 0.6667, 0.2314], ["N", 0.8333, 1.0, 0.2314], ["N", 0.6667, 0.1667, 0.2314], ["N", 0.8333, 0.5, 0.2314], ["N", 0.0, 0.8333, 0.2314], ["N", 1.0, 0.3333, 0.2314], ["H", 0.3333, 1.0, 0.2528], ["H", 0.1667, 0.1667, 0.2528], ["H", 0.3333, 0.5, 0.2528], ["H", 0.5, 0.8333, 0.2528], ["H", 0.6667, 0.6667, 0.2528], ["H", 0.6667, 0.1667, 0.2528], ["H", 0.8333, 0.5, 0.2528], ["H", 0.0, 0.8333, 0.2528], ["H", 1.0, 0.3333, 0.2528], ["N", 0.6283, 0.1046, 0.8733], ["N", 0.1446, 0.3105, 0.9618], ["N", 0.3591, 0.7703, 0.71], ["N", 0.356, 0.9196, 0.9676], ["O", 0.7518, 0.1564, 0.7171], ["N", 0.2909, 0.9667, 0.6723], ["O", 0.4356, 0.6121, 0.8776], ["Al", 0.4034, 0.9558, 0.6996], ["Al", 0.8, 0.4049, 0.886], ["N", 0.9443, 0.695, 0.8334], ["Al", 0.1449, 0.982, 0.9052], ["O", 0.3088, 0.5308, 0.8262], ["Al", 0.9662, 0.7322, 0.8705], ["O", 0.4555, 0.8449, 0.7604], ["N", 0.6811, 0.3993, 0.7606], ["N", 0.8667, 0.174, 0.633], ["Al", 0.7886, 0.8942, 0.7735], ["O", 0.0822, 0.5674, 0.8206], ["O", 0.6565, 0.6373, 0.8306], ["P", 0.5523, 0.8988, 0.7895], ["P", 0.4899, 0.7573, 0.8896], ["Al", 0.052, 0.2983, 0.6489], ["Al", 0.283, 0.6352, 0.6816], ["Al", 0.8643, 0.6869, 0.7565], ["O", 0.883, 0.6443, 0.6228], ["O", 0.1472, 0.3528, 0.8616], ["O", 0.1759, 0.8217, 0.8049], ["P", 0.5575, 0.5761, 0.753], ["N", 0.1369, 0.077, 0.7202], ["O", 0.4396, 0.4132, 0.84], ["O", 0.7383, 0.5911, 0.666], ["O", 0.6896, 0.3959, 0.6294], ["N", 0.1774, 0.6977, 0.6606], ["O", 0.3502, 0.6476, 0.6226], ["Al", 0.3449, 0.0038, 0.8101], ["P", 0.7887, 0.1621, 0.8638], ["Al", 0.3092, 0.3363, 0.9431], ["P", 0.0406, 0.6758, 0.8117], ["Al", 0.1228, 0.4257, 0.8257], ["O", 0.8628, 0.1063, 0.8829], ["O", 0.8728, 0.3235, 0.8646], ["O", 0.9493, 0.9732, 0.9642], ["P", 0.6879, 0.4543, 0.7272], ["Al", 0.7677, 0.0065, 0.7115], ["N", 0.4789, 0.483, 0.7803], ["Al", 0.8466, 0.1788, 0.8006], ["Al", 0.1041, 0.2524, 0.8938], ["O", 0.3981, 0.1597, 0.7926], ["Al", 0.5075, 0.3305, 0.7829], ["N", 0.8533, 0.2122, 0.9586], ["N", 0.4673, 0.5156, 0.956], ["O", 0.1928, 0.3214, 0.6261], ["O", 0.3328, 0.3071, 0.6764], ["Al", 0.4048, 0.0778, 0.9446], ["P", 0.9912, 0.9601, 0.7279], ["Al", 0.8964, 0.0304, 0.6504], ["O", 0.8854, 0.8681, 0.7034], ["N", 0.7067, 0.7117, 0.7603], ["O", 0.0546, 0.8701, 0.9335], ["O", 0.0541, 0.0681, 0.8965], ["P", 0.0226, 0.335, 0.949], ["N", 0.5822, 0.0825, 0.9407], ["N", 0.5705, 0.1029, 0.678], ["O", 0.4437, 0.6276, 0.7409], ["P", 0.4684, 0.7749, 0.7328], ["O", 0.0382, 0.4851, 0.6238], ["Al", 0.8336, 0.7783, 0.8295], ["N", 0.5347, 0.0269, 0.6271], ["O", 0.9945, 0.8618, 0.7503], ["O", 0.8188, 0.3216, 0.7928], ["P", 0.4732, 0.6474, 0.6372], ["O", 0.8764, 0.8332, 0.8659], ["Al", 0.3467, 0.3285, 0.6414], ["O", 0.6841, 0.3232, 0.9625], ["O", 0.2793, 0.3268, 0.9072], ["P", 0.6285, 0.1808, 0.7084], ["P", 0.7946, 0.5319, 0.6441], ["Al", 0.4922, 0.8932, 0.9476], ["O", 0.8776, 0.8954, 0.8029], ["O", 0.3317, 0.6479, 0.9658], ["O", 0.0209, 0.7957, 0.6711], ["O", 0.8417, 0.7072, 0.9611], ["O", 0.1416, 0.8596, 0.8794], ["O", 0.3796, 0.1954, 0.6281], ["Al", 0.4799, 0.5812, 0.8125], ["P", 0.7236, 0.2301, 0.9443], ["O", 0.0327, 0.4732, 0.9603], ["P", 0.4602, 0.6546, 0.9511], ["O", 0.1666, 0.8723, 0.6261], ["O", 0.474, 0.5061, 0.6279], ["O", 0.9036, 0.5061, 0.6623], ["N", 0.3941, 0.0663, 0.8503], ["Al", 0.3313, 0.4559, 0.8591], ["N", 0.8381, 0.5961, 0.7227], ["N", 0.6683, 0.3363, 0.7058], ["O", 0.0321, 0.3302, 0.9172], ["O", 0.8195, 0.8462, 0.922], ["O", 0.3278, 0.0323, 0.9105], ["O", 0.885, 0.0094, 0.7404], ["O", 0.6136, 0.7676, 0.6275], ["O", 0.9355, 0.9427, 0.6261], ["O", 0.7741, 0.3117, 0.9171], ["Al", 0.3269, 0.9307, 0.8791], ["O", 0.044, 0.158, 0.6698], ["O", 0.0246, 0.2824, 0.8051], ["O", 0.4955, 0.0799, 0.7267], ["N", 0.1162, 0.4567, 0.672], ["O", 0.5889, 0.8012, 0.9649], ["O", 0.6165, 0.8592, 0.7221], ["O", 0.6439, 0.8515, 0.8831], ["O", 0.783, 0.1094, 0.8342], ["Al", 0.6143, 0.4646, 0.841], ["O", 0.3986, 0.8209, 0.8799], ["P", 0.7867, 0.4361, 0.7867], ["Al", 0.867, 0.7048, 0.6921], ["Al", 0.44, 0.0882, 0.6487], ["P", 0.0581, 0.5387, 0.6543], ["O", 0.4745, 0.9562, 0.8058], ["N", 0.7105, 0.0062, 0.7817], ["Al", 0.8385, 0.9331, 0.8894], ["P", 0.9141, 0.8471, 0.9453], ["O", 0.4388, 0.6391, 0.6682], ["O", 0.7554, 0.9898, 0.6736], ["P", 0.5465, 0.1748, 0.8613], ["O", 0.6686, 0.4112, 0.8099], ["O", 0.5323, 0.7618, 0.8017], ["N", 0.5584, 0.4835, 0.7273], ["N", 0.9212, 0.5966, 0.7839], ["O", 0.8799, 0.5804, 0.8888], ["Al", 0.6823, 0.079, 0.6514], ["N", 0.6243, 0.3381, 0.8657], ["Al", 0.1851, 0.1779, 0.6905], ["O", 0.349, 0.1974, 0.9586], ["N", 0.4591, 0.7403, 0.9232], ["P", 0.1613, 0.8377, 0.6576]]}, "structure_after_r2scan": {"lattice_angstrom": [[9.567, 5.524, 0.0], [-9.567, 5.524, 0.0], [0.0, 0.0, 47.67]], "sites_fractional": [["Ga", 0.0036, 0.4967, 0.586], ["Ga", 0.1678, 0.8353, 0.5884], ["Ga", 0.9924, 0.9905, 0.5908], ["Ga", 0.1699, 0.3287, 0.5874], ["Ga", 0.3352, 0.6659, 0.5846], ["Ga", 0.3374, 0.161, 0.5892], ["Ga", 0.5009, 0.4983, 0.5862], ["Ga", 0.6654, 0.8282, 0.5891], ["Ga", 0.508, 0.0007, 0.5897], ["Ga", 0.6719, 0.3361, 0.5895], ["Ga", 0.8413, 0.6658, 0.5864], ["Ga", 0.838, 0.1668, 0.5931], ["N", 0.1682, 0.6685, 0.575], ["N", 0.3376, 0.9981, 0.5753], ["N", 0.1667, 0.1577, 0.5764], ["N", 0.3345, 0.4958, 0.5734], ["N", 0.5036, 0.8322, 0.5742], ["N", 0.503, 0.3324, 0.5757], ["N", 0.6706, 0.6637, 0.5756], ["N", 0.8287, 0.9973, 0.576], ["N", 0.6764, 0.1734, 0.576], ["N", 0.8367, 0.4963, 0.5739], ["N", 0.0024, 0.8332, 0.5743], ["N", 0.0036, 0.3286, 0.575], ["Ga", 0.1665, 0.6677, 0.5337], ["Ga", 0.3345, 1.0, 0.5345], ["Ga", 0.1662, 0.1642, 0.5349], ["Ga", 0.3328, 0.4987, 0.533], ["Ga", 0.5018, 0.8349, 0.5338], ["Ga", 0.5006, 0.3325, 0.5342], ["Ga", 0.6676, 0.6674, 0.534], ["Ga", 0.8327, 0.0006, 0.5351], ["Ga", 0.6693, 0.1681, 0.5352], ["Ga", 0.833, 0.4986, 0.5335], ["Ga", 0.0009, 0.8346, 0.5339], ["Ga", 0.9993, 0.3309, 0.5343], ["N", 0.0, 0.5, 0.5207], ["N", 0.1667, 0.8333, 0.5207], ["N", 0.0, 0.0, 0.5207], ["N", 0.1667, 0.3333, 0.5207], ["N", 0.3333, 0.6667, 0.5207], ["N", 0.3333, 0.1667, 0.5207], ["N", 0.5, 0.5, 0.5207], ["N", 0.6667, 0.8333, 0.5207], ["N", 0.5, 0.0, 0.5207], ["N", 0.6667, 0.3333, 0.5207], ["N", 0.8333, 0.6667, 0.5207], ["N", 0.8333, 0.1667, 0.5207], ["Ga", 0.0, 0.5, 0.4796], ["Ga", 0.1667, 0.8333, 0.4796], ["Ga", 0.0, 0.0, 0.4796], ["Ga", 0.1667, 0.3333, 0.4796], ["Ga", 0.3333, 0.6667, 0.4796], ["Ga", 0.3333, 0.1667, 0.4796], ["Ga", 0.5, 0.5, 0.4796], ["Ga", 0.6667, 0.8333, 0.4796], ["Ga", 0.5, 0.0, 0.4796], ["Ga", 0.6667, 0.3333, 0.4796], ["Ga", 0.8333, 0.6667, 0.4796], ["Ga", 0.8333, 0.1667, 0.4796], ["N", 0.1667, 0.6667, 0.4662], ["N", 0.3333, 1.0, 0.4662], ["N", 0.1667, 0.1667, 0.4662], ["N", 0.3333, 0.5, 0.4662], ["N", 0.5, 0.8333, 0.4662], ["N", 0.5, 0.3333, 0.4662], ["N", 0.6667, 0.6667, 0.4662], ["N", 0.8333, 1.0, 0.4662], ["N", 0.6667, 0.1667, 0.4662], ["N", 0.8333, 0.5, 0.4662], ["N", 0.0, 0.8333, 0.4662], ["N", 1.0, 0.3333, 0.4662], ["Ga", 0.1667, 0.6667, 0.4251], ["Ga", 0.3333, 1.0, 0.4251], ["Ga", 0.1667, 0.1667, 0.4251], ["Ga", 0.3333, 0.5, 0.4251], ["Ga", 0.5, 0.8333, 0.4251], ["Ga", 0.5, 0.3333, 0.4251], ["Ga", 0.6667, 0.6667, 0.4251], ["Ga", 0.8333, 1.0, 0.4251], ["Ga", 0.6667, 0.1667, 0.4251], ["Ga", 0.8333, 0.5, 0.4251], ["Ga", 0.0, 0.8333, 0.4251], ["Ga", 1.0, 0.3333, 0.4251], ["N", 0.0, 0.5, 0.4117], ["N", 0.1667, 0.8333, 0.4117], ["N", 0.0, 0.0, 0.4117], ["N", 0.1667, 0.3333, 0.4117], ["N", 0.3333, 0.6667, 0.4117], ["N", 0.3333, 0.1667, 0.4117], ["N", 0.5, 0.5, 0.4117], ["N", 0.6667, 0.8333, 0.4117], ["N", 0.5, 0.0, 0.4117], ["N", 0.6667, 0.3333, 0.4117], ["N", 0.8333, 0.6667, 0.4117], ["N", 0.8333, 0.1667, 0.4117], ["Ga", 0.0, 0.5, 0.3706], ["Ga", 0.1667, 0.8333, 0.3706], ["Ga", 0.0, 0.0, 0.3706], ["Ga", 0.1667, 0.3333, 0.3706], ["Ga", 0.3333, 0.6667, 0.3706], ["Ga", 0.3333, 0.1667, 0.3706], ["Ga", 0.5, 0.5, 0.3706], ["Ga", 0.6667, 0.8333, 0.3706], ["Ga", 0.5, 0.0, 0.3706], ["Ga", 0.6667, 0.3333, 0.3706], ["Ga", 0.8333, 0.6667, 0.3706], ["Ga", 0.8333, 0.1667, 0.3706], ["N", 0.1667, 0.6667, 0.3572], ["N", 0.3333, 1.0, 0.3572], ["N", 0.1667, 0.1667, 0.3572], ["N", 0.3333, 0.5, 0.3572], ["N", 0.5, 0.8333, 0.3572], ["N", 0.5, 0.3333, 0.3572], ["N", 0.6667, 0.6667, 0.3572], ["N", 0.8333, 1.0, 0.3572], ["N", 0.6667, 0.1667, 0.3572], ["N", 0.8333, 0.5, 0.3572], ["N", 0.0, 0.8333, 0.3572], ["N", 1.0, 0.3333, 0.3572], ["H", 0.3333, 1.0, 0.3358], ["H", 0.1667, 0.1667, 0.3358], ["H", 0.3333, 0.5, 0.3358], ["H", 0.5, 0.8333, 0.3358], ["H", 0.6667, 0.6667, 0.3358], ["H", 0.6667, 0.1667, 0.3358], ["H", 0.8333, 0.5, 0.3358], ["H", 0.0, 0.8333, 0.3358], ["H", 1.0, 0.3333, 0.3358], ["Ga", 0.0004, 0.4972, 0.9983], ["Ga", 0.1891, 0.844, 0.9972], ["Ga", 0.9957, 0.9988, 0.0009], ["Ga", 0.1585, 0.3315, 0.0008], ["Ga", 0.3279, 0.6624, 0.004], ["Ga", 0.3303, 0.1733, 0.9998], ["Ga", 0.4958, 0.5029, 0.9974], ["Ga", 0.658, 0.8318, 0.0021], ["Ga", 0.4808, 0.9969, 0.0008], ["Ga", 0.6654, 0.3326, 0.0004], ["Ga", 0.8361, 0.6728, 0.9992], ["Ga", 0.8286, 0.1675, 0.9986], ["N", 0.1619, 0.6669, 0.0129], ["N", 0.3293, 0.0133, 0.0164], ["N", 0.1621, 0.1659, 0.0135], ["N", 0.33, 0.4955, 0.0146], ["N", 0.4933, 0.8356, 0.0152], ["N", 0.5003, 0.3397, 0.012], ["N", 0.6646, 0.6662, 0.0128], ["N", 0.8269, 0.0001, 0.0132], ["N", 0.6585, 0.1611, 0.0129], ["N", 0.8346, 0.5032, 0.0115], ["N", 0.009, 0.8355, 0.0117], ["N", 0.9929, 0.3316, 0.0145], ["Ga", 0.1648, 0.6669, 0.0542], ["Ga", 0.3325, 0.0015, 0.0557], ["Ga", 0.1667, 0.1665, 0.0544], ["Ga", 0.3332, 0.4986, 0.0549], ["Ga", 0.4995, 0.8346, 0.0554], ["Ga", 0.4997, 0.3343, 0.0537], ["Ga", 0.6659, 0.6655, 0.0541], ["Ga", 0.8326, 0.001, 0.0543], ["Ga", 0.6657, 0.1652, 0.054], ["Ga", 0.8344, 0.5009, 0.0535], ["Ga", 0.0027, 0.8338, 0.0533], ["Ga", 0.9991, 0.3332, 0.0546], ["N", 0.0, 0.5, 0.0679], ["N", 0.1667, 0.8333, 0.0679], ["N", 0.0, 0.0, 0.0679], ["N", 0.1667, 0.3333, 0.0679], ["N", 0.3333, 0.6667, 0.0679], ["N", 0.3333, 0.1667, 0.0679], ["N", 0.5, 0.5, 0.0679], ["N", 0.6667, 0.8333, 0.0679], ["N", 0.5, 0.0, 0.0679], ["N", 0.6667, 0.3333, 0.0679], ["N", 0.8333, 0.6667, 0.0679], ["N", 0.8333, 0.1667, 0.0679], ["Ga", 0.0, 0.5, 0.109], ["Ga", 0.1667, 0.8333, 0.109], ["Ga", 0.0, 0.0, 0.109], ["Ga", 0.1667, 0.3333, 0.109], ["Ga", 0.3333, 0.6667, 0.109], ["Ga", 0.3333, 0.1667, 0.109], ["Ga", 0.5, 0.5, 0.109], ["Ga", 0.6667, 0.8333, 0.109], ["Ga", 0.5, 0.0, 0.109], ["Ga", 0.6667, 0.3333, 0.109], ["Ga", 0.8333, 0.6667, 0.109], ["Ga", 0.8333, 0.1667, 0.109], ["N", 0.1667, 0.6667, 0.1224], ["N", 0.3333, 1.0, 0.1224], ["N", 0.1667, 0.1667, 0.1224], ["N", 0.3333, 0.5, 0.1224], ["N", 0.5, 0.8333, 0.1224], ["N", 0.5, 0.3333, 0.1224], ["N", 0.6667, 0.6667, 0.1224], ["N", 0.8333, 1.0, 0.1224], ["N", 0.6667, 0.1667, 0.1224], ["N", 0.8333, 0.5, 0.1224], ["N", 0.0, 0.8333, 0.1224], ["N", 1.0, 0.3333, 0.1224], ["Ga", 0.1667, 0.6667, 0.1634], ["Ga", 0.3333, 1.0, 0.1634], ["Ga", 0.1667, 0.1667, 0.1634], ["Ga", 0.3333, 0.5, 0.1634], ["Ga", 0.5, 0.8333, 0.1634], ["Ga", 0.5, 0.3333, 0.1634], ["Ga", 0.6667, 0.6667, 0.1634], ["Ga", 0.8333, 1.0, 0.1634], ["Ga", 0.6667, 0.1667, 0.1634], ["Ga", 0.8333, 0.5, 0.1634], ["Ga", 0.0, 0.8333, 0.1634], ["Ga", 1.0, 0.3333, 0.1634], ["N", 0.0, 0.5, 0.1769], ["N", 0.1667, 0.8333, 0.1769], ["N", 0.0, 0.0, 0.1769], ["N", 0.1667, 0.3333, 0.1769], ["N", 0.3333, 0.6667, 0.1769], ["N", 0.3333, 0.1667, 0.1769], ["N", 0.5, 0.5, 0.1769], ["N", 0.6667, 0.8333, 0.1769], ["N", 0.5, 0.0, 0.1769], ["N", 0.6667, 0.3333, 0.1769], ["N", 0.8333, 0.6667, 0.1769], ["N", 0.8333, 0.1667, 0.1769], ["Ga", 0.0, 0.5, 0.2179], ["Ga", 0.1667, 0.8333, 0.2179], ["Ga", 0.0, 0.0, 0.2179], ["Ga", 0.1667, 0.3333, 0.2179], ["Ga", 0.3333, 0.6667, 0.2179], ["Ga", 0.3333, 0.1667, 0.2179], ["Ga", 0.5, 0.5, 0.2179], ["Ga", 0.6667, 0.8333, 0.2179], ["Ga", 0.5, 0.0, 0.2179], ["Ga", 0.6667, 0.3333, 0.2179], ["Ga", 0.8333, 0.6667, 0.2179], ["Ga", 0.8333, 0.1667, 0.2179], ["N", 0.1667, 0.6667, 0.2314], ["N", 0.3333, 1.0, 0.2314], ["N", 0.1667, 0.1667, 0.2314], ["N", 0.3333, 0.5, 0.2314], ["N", 0.5, 0.8333, 0.2314], ["N", 0.5, 0.3333, 0.2314], ["N", 0.6667, 0.6667, 0.2314], ["N", 0.8333, 1.0, 0.2314], ["N", 0.6667, 0.1667, 0.2314], ["N", 0.8333, 0.5, 0.2314], ["N", 0.0, 0.8333, 0.2314], ["N", 1.0, 0.3333, 0.2314], ["H", 0.3333, 1.0, 0.2528], ["H", 0.1667, 0.1667, 0.2528], ["H", 0.3333, 0.5, 0.2528], ["H", 0.5, 0.8333, 0.2528], ["H", 0.6667, 0.6667, 0.2528], ["H", 0.6667, 0.1667, 0.2528], ["H", 0.8333, 0.5, 0.2528], ["H", 0.0, 0.8333, 0.2528], ["H", 1.0, 0.3333, 0.2528], ["N", 0.6102, 0.0947, 0.8729], ["N", 0.1364, 0.308, 0.9618], ["N", 0.3498, 0.7643, 0.7096], ["N", 0.3412, 0.9142, 0.9676], ["O", 0.7441, 0.1512, 0.7172], ["N", 0.2852, 0.9601, 0.6724], ["O", 0.4138, 0.5992, 0.8775], ["Al", 0.3954, 0.9495, 0.7], ["Al", 0.784, 0.3953, 0.8855], ["N", 0.9254, 0.6789, 0.8335], ["Al", 0.1314, 0.9749, 0.9035], ["O", 0.2923, 0.52, 0.8246], ["Al", 0.9509, 0.7194, 0.8703], ["O", 0.4401, 0.8344, 0.7602], ["N", 0.6645, 0.3862, 0.7597], ["N", 0.8622, 0.1674, 0.6333], ["Al", 0.7734, 0.8837, 0.7741], ["O", 0.0647, 0.5546, 0.8201], ["O", 0.6395, 0.6252, 0.8299], ["P", 0.536, 0.8879, 0.7893], ["P", 0.4757, 0.7472, 0.8886], ["Al", 0.0476, 0.2916, 0.6492], ["Al", 0.277, 0.6293, 0.6818], ["Al", 0.8507, 0.6789, 0.7566], ["O", 0.8823, 0.6402, 0.6229], ["O", 0.1327, 0.3439, 0.8612], ["O", 0.1566, 0.8088, 0.8047], ["P", 0.5445, 0.5667, 0.7519], ["N", 0.1292, 0.0746, 0.7219], ["O", 0.422, 0.4011, 0.8392], ["O", 0.7357, 0.5881, 0.6657], ["O", 0.687, 0.3938, 0.6292], ["N", 0.1722, 0.6915, 0.6599], ["O", 0.3468, 0.643, 0.6225], ["Al", 0.3269, 0.992, 0.8097], ["P", 0.771, 0.1514, 0.8638], ["Al", 0.2986, 0.3292, 0.9429], ["P", 0.0222, 0.6626, 0.8113], ["Al", 0.1058, 0.4146, 0.8245], ["O", 0.8431, 0.0959, 0.8835], ["O", 0.8563, 0.3129, 0.8644], ["O", 0.944, 0.9722, 0.9638], ["P", 0.6755, 0.4457, 0.7266], ["Al", 0.7586, 0.9999, 0.7123], ["N", 0.4638, 0.4719, 0.779], ["Al", 0.8292, 0.1669, 0.8007], ["Al", 0.0916, 0.2441, 0.8933], ["O", 0.382, 0.1469, 0.7917], ["Al", 0.4902, 0.3181, 0.7819], ["N", 0.8453, 0.2099, 0.9585], ["N", 0.4568, 0.5091, 0.9563], ["O", 0.1891, 0.3156, 0.6263], ["O", 0.3242, 0.3008, 0.677], ["Al", 0.3911, 0.0707, 0.9439], ["P", 0.9829, 0.9546, 0.7286], ["Al", 0.8911, 0.0229, 0.6514], ["O", 0.881, 0.8653, 0.7031], ["N", 0.6932, 0.7029, 0.7597], ["O", 0.0405, 0.8645, 0.9321], ["O", 0.0383, 0.0591, 0.8952], ["P", 0.014, 0.3313, 0.9487], ["N", 0.5693, 0.0732, 0.9428], ["N", 0.5642, 0.0951, 0.678], ["O", 0.4324, 0.6196, 0.74], ["P", 0.4574, 0.7675, 0.7327], ["O", 0.0328, 0.4765, 0.6238], ["Al", 0.817, 0.765, 0.8294], ["N", 0.5308, 0.0218, 0.6272], ["O", 0.984, 0.8522, 0.7502], ["O", 0.8002, 0.309, 0.7929], ["P", 0.4685, 0.6418, 0.6374], ["O", 0.8609, 0.8203, 0.8658], ["Al", 0.3418, 0.3219, 0.6422], ["O", 0.6767, 0.3192, 0.9624], ["O", 0.2634, 0.3111, 0.9076], ["P", 0.6212, 0.1751, 0.7083], ["P", 0.7925, 0.5285, 0.6443], ["Al", 0.471, 0.8796, 0.9476], ["O", 0.8635, 0.8837, 0.8031], ["O", 0.335, 0.6578, 0.9655], ["O", 0.0149, 0.7875, 0.6712], ["O", 0.8317, 0.7071, 0.9611], ["O", 0.1273, 0.8494, 0.8788], ["O", 0.3768, 0.1911, 0.6284], ["Al", 0.4646, 0.5699, 0.811], ["P", 0.712, 0.2225, 0.9442], ["O", 0.0259, 0.4702, 0.9601], ["P", 0.4595, 0.6527, 0.9506], ["O", 0.1614, 0.8692, 0.6262], ["O", 0.469, 0.5001, 0.6281], ["O", 0.8993, 0.4993, 0.6621], ["N", 0.3777, 0.058, 0.8498], ["Al", 0.315, 0.4479, 0.8571], ["N", 0.8266, 0.588, 0.7228], ["N", 0.6582, 0.3295, 0.7049], ["O", 0.022, 0.3254, 0.9169], ["O", 0.8051, 0.8442, 0.9221], ["O", 0.3139, 0.024, 0.9099], ["O", 0.8741, 0.0003, 0.7411], ["O", 0.6093, 0.762, 0.6277], ["O", 0.93, 0.9387, 0.6261], ["O", 0.7566, 0.2985, 0.9165], ["Al", 0.3124, 0.9214, 0.8782], ["O", 0.0391, 0.1519, 0.6702], ["O", 0.0076, 0.2692, 0.8047], ["O", 0.4886, 0.075, 0.7265], ["N", 0.1121, 0.4509, 0.6719], ["O", 0.5876, 0.7951, 0.9647], ["O", 0.6063, 0.854, 0.7226], ["O", 0.6282, 0.8374, 0.881], ["O", 0.7679, 0.0979, 0.8345], ["Al", 0.5967, 0.4525, 0.84], ["O", 0.383, 0.8108, 0.8802], ["P", 0.7679, 0.4227, 0.7861], ["Al", 0.861, 0.7005, 0.6927], ["Al", 0.4348, 0.0807, 0.6491], ["P", 0.0538, 0.5324, 0.6542], ["O", 0.4561, 0.9425, 0.8058], ["N", 0.6942, 0.9956, 0.7818], ["Al", 0.8244, 0.9246, 0.8884], ["P", 0.9032, 0.8453, 0.9445], ["O", 0.4337, 0.6327, 0.6683], ["O", 0.7495, 0.9848, 0.6742], ["P", 0.5305, 0.1663, 0.8606], ["O", 0.6482, 0.3973, 0.8089], ["O", 0.517, 0.7508, 0.8012], ["N", 0.5478, 0.4768, 0.726], ["N", 0.9025, 0.584, 0.7836], ["O", 0.8681, 0.5704, 0.8897], ["Al", 0.6771, 0.0722, 0.6518], ["N", 0.609, 0.3299, 0.8653], ["Al", 0.178, 0.1739, 0.6921], ["O", 0.3401, 0.192, 0.9589], ["N", 0.4557, 0.7356, 0.9227], ["P", 0.1558, 0.8317, 0.6577]]}, "definitions": "The barrier for holes is the channel's valence edge less the insulator's, and that for electrons is the insulator's conduction edge less the channel's. By our own rule, the glass's valence edge passes over one filled level for every 20 anions, which in oxides usually puts it 0.2 to 0.7 eV under the highest, and with nitrogen can put it further. Its conduction edge passes over up to as many empty levels that are spread over fewer than ten atoms.", "run_times": ["r²SCAN and HSE06 on the channel's crystal (4 atoms): 11 s on 16 vCPUs (Intel Xeon).", "melt, quench and vibrations of the glass with PET-MAD, 6 runs (119 atoms): 1,850 to 2,402 s each on 4 vCPUs (AMD EPYC).", "r²SCAN relaxation of the glass in the DFT code, with no result: 1,349 s on 16 vCPUs (Intel Xeon).", "r²SCAN relaxation of the glass in the DFT code, 5 runs (119 atoms): 199 to 255 s each on 16 vCPUs (AMD EPYC, Intel Xeon).", "levels of the glass in the DFT code, once with HSE06 and twice with dielectric-dependent PBE0, 5 runs (119 atoms): 127 to 495 s each on 16 vCPUs (AMD EPYC, Intel Xeon).", "melt and quench of the insulator on the channel with PET-MAD, 10 runs (303 atoms): 681 to 2,543 s each on 16 vCPUs (AMD EPYC, Intel Xeon).", "r²SCAN relaxation of the stack in the DFT code, 10 runs (393 atoms): 301 to 726 s each on 16 vCPUs (AMD EPYC, Intel Xeon)."]}